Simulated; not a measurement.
{"formula": "CsPO2S", "space_group": "P-1", "property": "surface energy and band edges", "of": {"face": "(1 0 0)", "termination": "O, with CsS at 0.40 Å beneath it as cut"}, "method": {"name": "r²SCAN+rVV10 on a slab, with HSE06 for the band edges that are marked so", "program": "dft", "known_error": "In our tests on ten faces, ionisation energies were on average 0.4 eV off in HSE06 and 0.8 in r²SCAN, and up to 1.1 and 1.7 too low (MgO), and seven faces' affinities 0.3 and 0.4 eV off on average, and up to 0.9 and 1.2; the surface energy is untested."}, "notes": ["The band edges are the crystal's own, and leave out the face's states in the gap.", "The cut breaks 6.0 Cs–O (2.98 to 3.29 Å) and 6.0 Cs–S (3.63 Å) bonds per nm², for the two new faces together.", "The slab is bare and stoichiometric. A learned potential (PET-OMat) chose its cut and starting positions, from which r²SCAN+rVV10 relaxed it, with its middle held. A reconstruction may have been missed.", "The remaining notes are on the crystal's structure and ground state.", "The gap in r²SCAN+rVV10 is typically 20 to 30% too narrow, by our tests."], "values": {"surface_energy_J_per_m2": 0.23, "ionisation_energy_eV": 6.08, "electron_affinity_eV": 1.3, "ionisation_energy_hse06_eV": 6.59, "electron_affinity_hse06_eV": 1.03, "gap_at_face_eV": 4.64, "filled_surface_states_above_valence_top_eV": 0.14, "tensile_surface_stress_averaged_over_directions_N_per_m": 0.2, "outer_atoms_move_out_from_slab_middle_A": {"O": -0.05}}, "structure": {"cell": {"a": 7.616, "b": 7.843, "c": 8.548, "alpha": 83.96, "beta": 65.77, "gamma": 76.32}, "sites": [["Cs", "2i", 0.1475, 0.168, 0.129], ["Cs", "2i", 0.3387, 0.6368, 0.3411], ["P", "2i", 0.2129, 0.197, 0.5832], ["P", "2i", 0.4232, 0.9065, 0.7322], ["O", "2i", 0.0845, 0.1873, 0.4945], ["O", "2i", 0.2425, 0.0073, 0.6792], ["O", "2i", 0.4369, 0.2001, 0.4456], ["O", "2i", 0.4799, 0.965, 0.2368], ["S", "2i", 0.1388, 0.3915, 0.7403], ["S", "2i", 0.3218, 0.7359, 0.9126]], "relaxed_in": "r²SCAN+rVV10", "starting_structure": "a calculated one from the Materials Project", "slab": {"atoms": 60, "thickness_A": 20.4, "surface_cell": {"a": 7.84, "b": 8.55, "gamma": 84.0}}}, "ground_state": {"method": "r²SCAN+rVV10", "program": "dft", "energy_above_hull_meV_per_atom": 15, "magnetic_order": "none"}, "run_times": {"this_property": ["The learned potential PET-OMat, first guess at the structure, which DFT may not use (20 atoms): 13 s on 4 vCPUs (AMD EPYC).", "The learned potential PET-OMat, screening and relaxations of candidate slabs, 3 runs (at most 128 atoms): from 94 s (1 face) to 9.9 min (15 faces) on 16 vCPUs, summing to 14 min.", "r²SCAN+rVV10 relaxation in a fixed cell, 6 runs (cell with vacuum): from 24 s (60 atoms, 6 k-points, 5 steps) to 80 s (60 atoms, 6 k-points, 8 steps) on 16 vCPUs, summing to 5.0 min.", "r²SCAN+rVV10 single point, 12 runs: from 6 s (20 atoms, 36 k-points) to 38 s (60 atoms, 9 k-points, cell with vacuum) on 16 vCPUs, summing to 3.0 min.", "r²SCAN+rVV10 single point with band energies, 4 runs: from 17 s (20 atoms, 3×3×3 k-mesh, bands at 1 k-point) to 88 s (60 atoms, 9 k-points, bands at 20 k-points, cell with vacuum) on 16 vCPUs, summing to 3.1 min.", "r²SCAN+rVV10 single point with band energies (20 atoms, 18 k-points, bands at 1 k-point): 17 s on 4 vCPUs (Intel Xeon).", "HSE06 single point with band energies (20 atoms, 18 k-points, bands at 1 k-point): 12 s on 16 vCPUs (AMD EPYC).", "HSE06 single point, 3 runs (40 atoms, 4 k-points, cell with vacuum): 34 to 63 s each on 16 vCPUs, summing to 2.5 min.", "Together these used 7.3 vCPU-hours.", "These runs were for 3 cuts of its faces together."]}}